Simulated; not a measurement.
{"property": "formation energy and charge levels of a defect in a 2D semiconductor or insulator", "host": "monolayer SnSe (puckered)", "formula": "SnSe", "defect": "an adatom of Ti", "symbol": "Ti_ad", "series": ["Adatoms on monolayer SnSe, with what is put in changing", "Monolayers with Ti as an adatom, with the host changing"], "method": "Plane-wave PAW DFT in our DFT code, on a free-standing monolayer that repeats only in its plane, with no symmetry and no vibrations. r²SCAN+rVV10 made 152 rough relaxations in a cell of 48 sites at one k-point, from different sites, remade bonds, random moves and net spins, and from the lowest neutral shapes among 120 relaxations in the learned potential PET-MAD and in another. r²SCAN+rVV10 relaxed the lowest few at each charge in the main cell of 100 sites at Γ, and HSE06, which has no dispersion here, relaxed the lowest few of those, and each charge's shape at the next. r²SCAN+rVV10 also tried HSE06's lowest. rev-vdW-DF2 relaxed only r²SCAN+rVV10's lowest, or failing that HSE06's. Each of these three functionals has its own lattice, which is held. Forces were brought under 0.025 eV/Å. The charges from −2 to +2 were tried. The screened hybrid is a single point on HSE06's structure. It is r²SCAN with a share of exact exchange that follows the sheet's calculated screening, from 7% at short range to 100% at long range. Spin–orbit coupling is only in the values that name it, which are single points with any moment along the normal. Each listed charge's lowest state in the main cell was tested by our DFT code's search for lower electronic states. A charged cell is corrected to a lone defect by our own form of the dielectric-slab correction (after Komsa and others, Phys. Rev. X 4, 031044), with r²SCAN+rVV10's static polarisabilities and the far atoms' potentials.", "lab_check_and_known_error": "This kind missed its lab check for levels, sites and ionisation energies, and passed it for the type of doping. The levels were measured by tunnelling in Mo and W dichalcogenides on substrates, while these sheets are free, and are themselves uncertain by 0.1 to 0.35 eV. With spin–orbit shifts added, HSE06's one-electron levels missed 21 measured depths by 0.30 eV on average (14% of the gap, against a mark of 10%), mostly by being shallower, and ordered 87% of clearly different pairs rightly. Its charge transition levels missed 12 by 0.29 eV (15%), the screened hybrid's by 0.27 (14%), and both ordered only 55% rightly. HSE06 had the measured type of doping in 24 of 26 cases, and the site, shape or spin in 10 of 14, some of them measured on thicker crystals, and two hosts' ionisation energies missed by 3% on average. Before doubtful measurements were set aside those were 25 of 29, 10 of 15 and, for three hosts, 6%. No formation energy was checked against a measurement. In r²SCAN+rVV10, and mostly in Mo and W dichalcogenides, a cell about twice as large moved formation energies and levels by 0.02 eV on average (under 1% of the mean energy or gap), though a shallow carrier's can move by 0.2. In that functional VASP repeated 49 formation energies to 0.02 eV on average (0.7% of their mean size), and 99 levels to under 0.01 eV (0.3% of the gap). In 59 cases from across this kind, a search with three times the starts found an HSE06 state that was over 0.1 eV lower (4% of a typical gap) at 10 of 195 charges, by up to 0.85 eV, though at none in a Mo or W dichalcogenide.", "definitions": "A defect counts as named while its guests stay near their sites and no other atom leaves its own by most of a bond. Other defects of the same atoms, such as swaps, weren't searched in full. Charge transition levels are thermodynamic, between the lowest shapes and spins found at each charge, and include the weakly screened energy of charging a sheet in vacuum. Of the band gaps, only the screened hybrid's and G₀W₀'s have that energy too, so a level just beyond another method's edge (a negative depth) can be inside a free sheet's gap. The screened hybrid's depths can be a few tenths of an eV too large, as its gap is mostly wider than G₀W₀'s and lacks spin–orbit coupling. A substrate or a dielectric would narrow the gap, and make donors and acceptors shallower. A carrier spreads over the cell if its mean weight on the outer half of the atoms is over 60% of that on all. A charge that is only such a carrier isn't counted, and a method that doesn't hold a charge has no value for its levels. A defect that is positive at mid-gap acts as a donor, and one that is negative as an acceptor, while a neutral one may still be a deep trap. There two charges are given where a level lies within 0.1 eV, and a neutral defect's spread carrier counts as given up. The screening length is 2π times the in-plane polarisability. One-electron levels are Kohn–Sham eigenvalues above that method's valence band, aligned by the far atoms with no charge correction. They're among the ten bands on either side of the last filled one, less those that spread over the cell. Without spin or spin–orbit coupling each holds two electrons. HSE06's solid reservoirs have r²SCAN+rVV10's cells, which are scaled to its own minimum unless they hold layers, chains or molecules. In a limit that is rich in one of the host's elements, the monolayer sets the other's, and no further compound is considered. A method in which the monolayer is unstable against its elements has no such limits. Heights count from the bent sheet, and nearest atoms are in Å from the defect's middle, with z along the normal. Moments are Hirshfeld's. A small v is a vacancy.", "notes": ["In HSE06 neutral Ti_ad is metastable, since the same atoms are lower as another defect, which is described at the end. No barrier between them was calculated, and no other neutral value is of that form.", "Ti_ad(+2) fits the model of its charge poorly, so its correction is less sure.", "Ti_ad(-1) bends or strains the whole cell, so its energy depends on the cell's size.", "Ti_ad(-2) bends or strains the whole cell, so its energy depends on the cell's size.", "Ti_ad(-2) fits the model of its charge poorly, so its correction is less sure.", "Ti_ad(-2) ended with another shape in rev-vdW-DF2 than it started with.", "At the charge 0 the atoms ended as another defect than HSE06's, or didn't settle, in r²SCAN+rVV10, rev-vdW-DF2 and r²SCAN+rVV10 with spin–orbit coupling, so those values are left out.", "At the charge -1 the atoms ended as another defect than HSE06's, or didn't settle, in rev-vdW-DF2, so those values are left out.", "The charge -3 wasn't tried, and may be stable too.", "In HSE06 the charge -2 is stable over less than 0.15 eV, which is within the method's error."], "host_values": {"lattice_constants_Å": {"HSE06": [4.196, 4.51], "r²SCAN+rVV10": [4.168, 4.492], "rev-vdW-DF2": [4.267, 4.393]}, "bonds_in_HSE06_Å": {"Sn–Se": [2.69, 2.82]}, "band_gap_eV": {"HSE06": 1.6, "screened hybrid": 2.19, "r²SCAN+rVV10": 1.39, "rev-vdW-DF2": 1.01, "r²SCAN+rVV10 with spin–orbit coupling": 1.3, "G₀W₀ from r²SCAN, on HSE06's structure": 2.22}, "valence_band_from_the_vacuum_eV": {"HSE06": -4.77, "screened hybrid": -5.08, "r²SCAN+rVV10": -4.65, "rev-vdW-DF2": -4.53, "r²SCAN+rVV10 with spin–orbit coupling": -4.64}, "static_screening_length_in_r²SCAN+rVV10_Å": 116.7, "carriers_trapped_by_the_perfect_sheet": {"about": "In the same cells and methods, the sheet with no defect was searched for a pair of holes or of electrons that traps itself, from joined atoms and broken bonds, and in HSE06 for a single carrier, from a few distortions. A positive depth means that they are lower trapped than in the band, and a negative one that the state is metastable. No barrier to trapping was calculated, and none of this was checked against a measurement.", "states": [{"carriers": "two electrons", "structure_in_HSE06": "Of the host's atoms, these have drawn together: Se–Sn from 3.37 to 2.87 Å, Se–Sn from 3.37 to 2.95 Å and Sn–Sn from 4.20 to 3.13 Å. Of the host's atoms, these have drawn apart: Se–Sn from 2.82 to 3.43 Å (×2). The sheet bends by 0.4 Å across the cell.", "transition": "(0/-2)", "below_the_conduction_band_eV": {"HSE06": -0.22, "screened hybrid": 0.1, "r²SCAN+rVV10": -0.31}}]}, "formation_energy_eV_per_formula_unit": {"HSE06": -0.79, "r²SCAN+rVV10": -0.65, "rev-vdW-DF2": -0.69}}, "formation_energy_when_neutral_eV": {"caution": "Some of these results are doubtful; see the notes after them.", "from hcp Ti": {"HSE06": 1.53}, "notes_on_the_results": {"caution": ["At the charge 0 the same atoms were 1.3 eV lower as another defect, in HSE06, which isn't counted."]}}, "energy_released_as_the_free_neutral_atom_joins_the_sheet_eV": {"HSE06": 2.56}, "charge_with_the_Fermi_level_at_mid_gap": {"HSE06": "+1 or 0", "screened hybrid": "+1 or 0"}, "charges_stable_within_the_gap": {"HSE06": [2, 1, 0, -1, -2], "screened hybrid": [2, 1, 0, -1, -2]}, "charge_transition_levels": [{"transition": "(+2/+1)", "caution": "Some of these results are doubtful; see the notes after them.", "from_the_vacuum_eV": {"HSE06": -4.08, "screened hybrid": -4.2, "r²SCAN+rVV10": -4.37, "rev-vdW-DF2": -4.55, "r²SCAN+rVV10 with spin–orbit coupling": -4.39}, "above_the_valence_band_eV": {"HSE06": 0.7, "screened hybrid": 0.88, "r²SCAN+rVV10": 0.29, "rev-vdW-DF2": -0.01, "r²SCAN+rVV10 with spin–orbit coupling": 0.26}, "below_the_conduction_band_eV": {"HSE06": 0.9, "screened hybrid": 1.31, "r²SCAN+rVV10": 1.1, "rev-vdW-DF2": 1.03, "r²SCAN+rVV10 with spin–orbit coupling": 1.04}, "notes_on_the_results": {"caution": ["At the charge +2 the same atoms were 0.9 eV lower as another defect, in r²SCAN+rVV10's rough search, which isn't counted. At the charge +1 the same atoms were 0.5 eV lower as another defect, in r²SCAN+rVV10's rough search, which isn't counted."]}}, {"transition": "(+1/0)", "caution": "Some of these results are doubtful; see the notes after them.", "from_the_vacuum_eV": {"HSE06": -3.93, "screened hybrid": -3.9}, "above_the_valence_band_eV": {"HSE06": 0.85, "screened hybrid": 1.18}, "below_the_conduction_band_eV": {"HSE06": 0.75, "screened hybrid": 1.01}, "notes_on_the_results": {"caution": ["At the charge +1 the same atoms were 0.5 eV lower as another defect, in r²SCAN+rVV10's rough search, which isn't counted. At the charge 0 the same atoms were 1.3 eV lower as another defect, in HSE06, which isn't counted."]}}, {"transition": "(0/-1)", "caution": "Some of these results are doubtful; see the notes after them.", "from_the_vacuum_eV": {"HSE06": -3.52, "screened hybrid": -3.65}, "above_the_valence_band_eV": {"HSE06": 1.26, "screened hybrid": 1.43}, "below_the_conduction_band_eV": {"HSE06": 0.34, "screened hybrid": 0.76}, "notes_on_the_results": {"caution": ["At the charge 0 the same atoms were 1.3 eV lower as another defect, in HSE06, which isn't counted. At the charge -1 the same atoms were 0.6 eV lower as another defect, in r²SCAN+rVV10, which isn't counted."]}}, {"transition": "(-1/-2)", "caution": "Some of these results are doubtful; see the notes after them.", "from_the_vacuum_eV": {"HSE06": -3.19, "screened hybrid": -3.23, "r²SCAN+rVV10": -3.21, "r²SCAN+rVV10 with spin–orbit coupling": -3.22}, "above_the_valence_band_eV": {"HSE06": 1.58, "screened hybrid": 1.85, "r²SCAN+rVV10": 1.45, "r²SCAN+rVV10 with spin–orbit coupling": 1.43}, "below_the_conduction_band_eV": {"HSE06": 0.02, "screened hybrid": 0.34, "r²SCAN+rVV10": -0.06, "r²SCAN+rVV10 with spin–orbit coupling": -0.13}, "notes_on_the_results": {"caution": ["At the charge -1 the same atoms were 0.6 eV lower as another defect, in r²SCAN+rVV10, which isn't counted. At the charge -2 the same atoms were 0.3 eV lower as another defect, in HSE06, which isn't counted."]}}], "agreement_of_the_methods": "HSE06 and screened hybrid agree on its charge at mid-gap, though a level lies close to there. From the vacuum, the 4 functionals' (+2/+1) levels span 0.47 eV, or 29% of HSE06's gap. From the vacuum, the 2 functionals' (+1/0) levels span 0.03 eV, or 2% of HSE06's gap. From the vacuum, the 2 functionals' (0/-1) levels span 0.13 eV, or 8% of HSE06's gap. From the vacuum, the 3 functionals' (-1/-2) levels span 0.04 eV, or 3% of HSE06's gap.", "states": [{"charge": 2, "method": "HSE06", "net_spin_μB": 2, "structure": "One Ti lies 0.72 Å beyond the sheet's outer plane of atoms, with 2 Se at 2.53 Å and 2 Sn at 2.87 and 2.90 Å. Of the host's atoms, these have drawn together: Se–Sn from 3.37 to 2.70 Å, Se–Sn from 3.37 to 2.71 Å and Se–Sn from 3.37 to 2.97 Å. Of the host's atoms, these have drawn apart: Se–Sn from 2.82 to 3.59 Å and Se–Sn from 2.82 to 3.64 Å.", "largest_moments_μB": ["Ti 1.80", "Sn 0.05"], "Bader_charges_e": ["Ti +1.24"], "one_electron_levels_in_the_gap_eV": {"HSE06": [], "r²SCAN+rVV10 with spin–orbit coupling": ["0.30: filled", "1.13: empty"]}, "charge_correction_eV": 1.84, "nearest_atoms": ["Ti 0.00 0.00 2.20", "Se 2.37 0.05 1.31", "Se -2.40 0.01 1.38", "Sn 0.00 2.74 1.33", "Sn 0.01 -2.78 1.39", "Se 0.00 -2.15 -1.18", "Sn -2.17 -0.32 -1.31"]}, {"charge": 1, "method": "HSE06", "net_spin_μB": 1, "structure": "One Se lies 1.37 Å outwards and 0.48 Å sideways from a site of Se, with 1 Ti at 2.37 Å and 1 Sn at 2.77 Å. From it, that site's other neighbours are 2 Sn at 3.92 and 4.06 Å. One Ti lies 0.20 Å beyond the sheet's outer plane of atoms, bridging two atoms, with 2 Se at 2.37 and 2.58 Å and 3 Sn at 2.87 (×2) and 3.03 Å. Of the host's atoms, these have drawn together: Se–Sn from 3.37 to 2.74 Å and Se–Sn from 3.37 to 2.80 Å. Of the host's atoms, these have drawn apart: Se–Sn from 2.82 to 3.46 Å. The sheet bends by 0.3 Å across the cell.", "largest_moments_μB": ["Ti 1.07", "Sn -0.08"], "Bader_charges_e": ["Se -0.99", "Ti +1.24"], "one_electron_levels_in_the_gap_eV": {"HSE06": ["0.42: up, filled, 47% on Sn, 26% on Se, 26% on Ti", "0.57: down, filled, 56% on Sn, 24% on Se, 20% on Ti"], "r²SCAN+rVV10 with spin–orbit coupling": ["0.10: filled", "0.42: filled", "0.46: filled", "1.30: empty"]}, "charge_correction_eV": 0.39, "nearest_atoms": ["Se 0.86 0.01 -2.73", "Ti -1.24 -0.06 -1.63", "Sn 0.07 -0.22 1.11", "Se -3.79 0.02 -1.21", "Sn 2.61 1.98 -1.88", "Sn -1.71 -2.81 -1.05", "Sn -1.63 2.73 -1.04", "Sn 2.39 -2.57 -1.75", "Se 2.28 -2.07 0.86", "Se 2.41 2.23 0.85", "Se 4.60 0.04 -1.49", "Se -1.77 -2.36 1.56", "Sn -3.83 -0.40 1.48", "Se -1.70 2.53 1.57"], "next_states_found": [{"higher_by_eV": {"HSE06": 0.05}, "net_spin_μB": 1, "structure": "One Ti lies 0.15 Å beyond the sheet's outer plane of atoms, bridging two atoms, with 2 Se at 2.43 Å and 4 Sn at 2.85, 2.87 and 3.17 (×2) Å. Of the host's atoms, these have drawn together: Se–Sn from 3.37 to 2.68 Å (×2), Se–Sn from 3.37 to 2.90 Å, Se–Sn from 3.37 to 2.91 Å and Sn–Sn from 4.20 to 3.14 Å. Of the host's atoms, these have drawn apart: Se–Sn from 2.82 to 3.53 Å, Se–Sn from 2.82 to 3.58 Å, Se–Sn from 2.82 to 3.76 Å and Se–Sn from 2.82 to 3.77 Å. The sheet bends by 0.2 Å across the cell."}, {"higher_by_eV": {"HSE06": 0.09}, "net_spin_μB": 3, "structure": "One Ti lies 0.64 Å beyond the sheet's outer plane of atoms, with 2 Se at 2.54 Å and 2 Sn at 2.88 Å. Of the host's atoms, these have drawn together: Se–Sn from 3.37 to 2.84 Å and Se–Sn from 3.37 to 2.88 Å. Of the host's atoms, these have drawn apart: Se–Sn from 2.82 to 3.69 Å and Se–Sn from 2.82 to 3.72 Å. The sheet bends by 0.2 Å across the cell."}]}, {"charge": 0, "method": "HSE06", "net_spin_μB": 2, "structure": "One Ti lies 0.20 Å beyond the sheet's outer plane of atoms, with 2 Se at 2.53 Å and 4 Sn at 2.79, 2.85 and 3.19 (×2) Å. Of the host's atoms, these have drawn together: Se–Sn from 3.37 to 2.70 Å (×2), Se–Sn from 3.37 to 2.88 Å (×2), Se–Sn from 3.37 to 2.91 Å, Se–Sn from 3.37 to 2.93 Å and Se–Sn from 3.37 to 2.98 Å (×2), among others. Of the host's atoms, these have drawn apart: Se–Sn from 2.82 to 3.67 Å, Se–Sn from 2.82 to 3.68 Å, Se–Sn from 2.82 to 3.87 Å and Se–Sn from 2.82 to 3.88 Å. The sheet bends by 0.2 Å across the cell.", "largest_moments_μB": ["Ti 1.66", "Sn 0.10", "Sn 0.06"], "Bader_charges_e": ["Ti +1.11"], "one_electron_levels_in_the_gap_eV": {"HSE06": ["0.08: up, filled, 46% on Sn, 42% on Se, 12% on Ti", "0.29: up, filled, 51% on Ti, 27% on Se, 22% on Sn", "0.16: down, filled, 57% on Sn, 33% on Se, 10% on Ti"]}, "nearest_atoms": ["Ti 0.00 0.00 -1.57", "Se -2.52 -0.21 -1.35", "Se 2.52 -0.21 -1.36", "Sn -0.01 2.69 -0.80", "Sn 0.00 -2.80 -1.07", "Sn 1.54 -0.18 1.22", "Sn -1.54 -0.17 1.22", "Se 0.01 -2.64 1.57"], "next_states_found": [{"higher_by_eV": {"HSE06": 0.12}, "net_spin_μB": 2, "structure": "One Se lies 1.56 Å outwards and 0.66 Å sideways from a site of Se, with 1 Ti at 2.40 Å and 2 Sn at 2.75 and 3.07 Å. From it, that site's other neighbours are 2 Sn at 4.15 Å. One Ti lies 0.18 Å beyond the sheet's outer plane of atoms, bridging two atoms, with 2 Se at 2.40 and 2.68 Å and 3 Sn at 2.82, 2.85 and 2.99 Å. Of the host's atoms, these have drawn together: Se–Sn from 3.37 to 2.95 Å. The sheet bends by 0.3 Å across the cell."}, {"higher_by_eV": {"HSE06": 0.15}, "net_spin_μB": 2, "structure": "One Ti lies 0.38 Å beyond the sheet's outer plane of atoms, in a hollow, with 2 Se at 2.53 and 2.59 Å and 3 Sn at 2.73, 2.85 and 3.02 Å. Of the host's atoms, these have drawn together: Se–Sn from 3.37 to 2.77 Å, Se–Sn from 3.37 to 2.84 Å, Se–Sn from 3.37 to 2.92 Å and Se–Sn from 3.37 to 2.93 Å. Of the host's atoms, these have drawn apart: Se–Sn from 2.82 to 3.62 Å, Se–Sn from 2.82 to 3.66 Å and Se–Sn from 2.82 to 3.99 Å. The sheet bends by 0.3 Å across the cell."}]}, {"charge": -1, "method": "HSE06", "net_spin_μB": 1, "structure": "One Sn lies 1.26 Å sideways from a site of Sn, with 3 Se at 2.84, 2.92 and 3.05 Å, 1 Sn at 3.00 Å and 1 Ti at 3.34 Å. From it, that site's other neighbours are 1 Se at 4.24 Å. One Se lies 2.08 Å outwards and 0.18 Å sideways from a site of Se, with 1 Ti at 2.36 Å and 1 Sn at 2.77 Å. From it, that site's other neighbours are 2 Sn at 4.05 and 4.34 Å. One Ti lies 0.17 Å beyond the sheet's outer plane of atoms, bridging two atoms, with 2 Se at 2.36 and 2.58 Å and 5 Sn at 2.82, 2.85, 3.05, 3.34 and 3.44 Å. Around a taken site of Se, Sn–Sn has closed from 4.20 to 3.65 Å and Sn–Sn has closed from 4.20 to 3.66 Å. Those two sites are 4.99 Å apart. Of the host's atoms, these have drawn together: Se–Sn from 3.37 to 2.67 Å, Se–Sn from 3.37 to 2.84 Å, Se–Sn from 3.37 to 2.86 Å, Se–Sn from 3.37 to 2.87 Å and Se–Sn from 3.37 to 2.88 Å, among others. Of the host's atoms, these have drawn apart: Se–Sn from 2.82 to 3.29 Å, Se–Sn from 2.82 to 3.30 Å, Se–Sn from 2.69 to 3.33 Å, Se–Sn from 2.82 to 3.63 Å and Se–Sn from 2.82 to 3.74 Å. The sheet bends by 0.5 Å across the cell.", "largest_moments_μB": ["Ti 0.95", "Se -0.05"], "Bader_charges_e": ["Sn +0.56", "Se -0.99", "Ti +1.30"], "one_electron_levels_in_the_gap_eV": {"HSE06": ["0.11: up, filled, 51% on Sn, 40% on Se, 9% on Ti", "0.38: up, filled, 53% on Sn, 34% on Se, 13% on Ti", "0.15: down, filled, 56% on Sn, 37% on Se, 7% on Ti", "0.42: down, filled, 58% on Sn, 31% on Se, 11% on Ti", "1.39: down, empty, 63% on Sn, 29% on Se, 8% on Ti"], "r²SCAN+rVV10 with spin–orbit coupling": ["0.02: filled", "0.08: filled", "0.19: filled", "0.39 (×2): filled", "0.99: empty", "1.17: empty"]}, "charge_correction_eV": 0.53, "nearest_atoms": ["Sn 1.16 -0.10 1.79", "Se -1.66 0.22 -3.07", "Ti -0.12 0.05 -1.28", "Sn -3.19 1.60 -1.23", "Se 2.40 -0.13 -0.77", "Sn -1.78 0.23 1.27", "Sn 0.20 2.75 -0.51", "Sn 0.06 -2.71 -0.60", "Se 0.20 -2.86 2.00", "Se 0.31 2.81 2.08", "Se 4.66 -2.48 1.47", "Sn -3.84 -2.53 -1.44", "Se 4.52 2.42 1.57", "Se -3.60 -2.11 1.18", "Sn 4.25 -2.38 -1.14", "Sn 4.44 1.94 -1.06", "Se -5.75 0.05 -1.14"], "next_states_found": [{"higher_by_eV": {"HSE06": 0.18}, "net_spin_μB": 1, "structure": "One Ti lies 0.19 Å beyond the sheet's outer plane of atoms, in a hollow, with 2 Se at 2.54 Å and 4 Sn at 2.69, 2.86, 2.96 and 3.16 Å. Of the host's atoms, these have drawn together: Se–Sn from 3.37 to 2.66 Å, Se–Sn from 3.37 to 2.84 Å, Se–Sn from 3.37 to 2.87 Å, Se–Sn from 3.37 to 2.88 Å and Se–Sn from 3.37 to 2.89 Å, among others. Of the host's atoms, these have drawn apart: Se–Sn from 2.82 to 3.29 Å, Se–Sn from 2.82 to 3.57 Å, Se–Sn from 2.82 to 3.80 Å, Se–Sn from 2.82 to 3.82 Å and Se–Sn from 2.82 to 3.88 Å, among others. The sheet bends by 0.3 Å across the cell."}, {"higher_by_eV": {"HSE06": 0.19}, "net_spin_μB": 3, "structure": "One Ti lies 1.27 Å from the sheet's middle plane, in a hollow, with 2 Se at 2.54 and 2.58 Å and 4 Sn at 2.75, 2.79, 2.90 and 3.31 Å. Of the host's atoms, these have drawn together: Se–Sn from 3.37 to 2.70 Å, Se–Sn from 3.37 to 2.72 Å, Se–Sn from 3.37 to 2.77 Å, Se–Sn from 3.37 to 2.83 Å and Se–Sn from 3.37 to 2.84 Å, among others. Of the host's atoms, these have drawn apart: Se–Sn from 2.82 to 3.29 Å, Se–Sn from 2.82 to 3.32 Å, Se–Sn from 2.82 to 3.34 Å, Se–Sn from 2.82 to 3.36 Å and Se–Sn from 2.82 to 3.53 Å, among others. The sheet bends by 0.3 Å across the cell."}]}, {"charge": -2, "method": "HSE06", "net_spin_μB": 2, "structure": "One Sn lies 1.14 Å sideways from a site of Sn, with 2 Se at 2.81 and 2.92 Å, 1 Sn at 3.02 Å and 1 Ti at 3.28 Å. From it, that site's other neighbours are 1 Se at 4.12 Å. One Se lies 1.73 Å outwards and 0.68 Å sideways from a site of Se, with 1 Ti at 2.54 Å and 2 Sn at 2.74 and 2.85 Å. From it, that site's other neighbours are 2 Sn at 4.20 and 4.40 Å. One Ti lies 0.07 Å beyond the sheet's outer plane of atoms, in a hollow, with 2 Se at 2.54 and 2.62 Å and 5 Sn at 2.76, 2.82, 2.98, 3.28 and 3.39 Å. Around a taken site of Se, Sn–Sn has closed from 4.20 to 3.30 Å, Sn–Sn has closed from 4.20 to 3.43 Å and Sn–Sn has closed from 4.20 to 3.50 Å. Those two sites are 4.99 Å apart. Of the host's atoms, these have drawn together: Se–Sn from 3.37 to 2.67 Å, Se–Sn from 3.37 to 2.83 Å, Se–Sn from 3.37 to 2.88 Å, Se–Sn from 3.37 to 2.89 Å and Se–Sn from 3.37 to 2.91 Å, among others. Of the host's atoms, these have drawn apart: Se–Sn from 2.69 to 3.31 Å, Se–Sn from 2.82 to 3.74 Å and Se–Sn from 2.82 to 3.77 Å. The sheet bends by 0.3 Å across the cell.", "largest_moments_μB": ["Ti 1.52", "Sn 0.10", "Sn 0.06", "Sn 0.05"], "Bader_charges_e": ["Sn +0.52", "Se -1.06", "Ti +1.14"], "one_electron_levels_in_the_gap_eV": {"HSE06": ["0.01: up, filled, 37% on Sn, 34% on Se, 29% on Ti", "0.16: up, filled, 43% on Sn, 39% on Se, 18% on Ti", "0.27: up, filled, 39% on Sn, 36% on Se, 25% on Ti", "0.45: up, filled, 42% on Sn, 30% on Ti, 28% on Se", "0.22: down, filled, 58% on Sn, 37% on Se, 5% on Ti", "0.44: down, filled, 61% on Sn, 30% on Se, 9% on Ti", "1.44: down, empty, 67% on Sn, 29% on Se"], "r²SCAN+rVV10 with spin–orbit coupling": ["0.08: filled", "0.19: filled", "0.25: filled", "0.38 (×2): filled", "0.63: filled", "1.11: empty", "1.25: empty"]}, "charge_correction_eV": 1.89, "nearest_atoms": ["Sn 1.94 0.01 1.66", "Se -1.36 -0.39 -2.91", "Ti 0.54 0.13 -1.30", "Sn -2.47 1.66 -1.47", "Se 3.12 -0.02 -0.88", "Sn -1.03 0.40 1.21", "Sn 0.66 2.82 -0.66", "Sn 0.81 -2.60 -0.67", "Sn -3.08 -2.36 -1.77", "Se 0.92 -2.71 1.96", "Se 0.92 2.95 1.91", "Se 5.34 -2.32 1.47", "Se 5.15 2.54 1.47", "Se -2.87 -1.90 0.87", "Sn 4.98 -2.28 -1.16", "Sn 5.07 2.04 -1.16", "Se -5.08 0.24 -1.26"]}], "lowest_neutral_shapes_of_the_search": [{"method": "r²SCAN+rVV10, roughly, in the small cell", "above_the_lowest_eV": 0.0, "net_spin_μB": 2, "structure": "One Ti lies 0.44 Å beyond the sheet's outer plane of atoms, in a hollow, with 2 Se at 2.51 and 2.56 Å and 3 Sn at 2.70, 2.84 and 3.02 Å. Of the host's atoms, these have drawn together: Se–Sn from 3.36 to 2.78 Å, Se–Sn from 3.36 to 2.81 Å, Se–Sn from 3.36 to 2.82 Å, Se–Sn from 3.36 to 2.84 Å and Se–Sn from 3.36 to 2.87 Å. Of the host's atoms, these have drawn apart: Se–Sn from 2.81 to 3.41 Å, Se–Sn from 2.81 to 3.46 Å, Se–Sn from 2.81 to 3.54 Å, Se–Sn from 2.81 to 3.59 Å and Se–Sn from 2.81 to 3.97 Å. The sheet bends by 0.2 Å across the cell."}, {"method": "r²SCAN+rVV10, roughly, in the small cell", "above_the_lowest_eV": 0.08, "net_spin_μB": 0, "structure": "One Se lies 1.72 Å outwards and 0.47 Å sideways from a site of Se, with 1 Ti at 2.34 Å and 1 Sn at 2.83 Å. From it, that site's other neighbours are 2 Sn at 3.89 and 3.95 Å. One Ti lies 0.40 Å beyond the sheet's outer plane of atoms, with 2 Se at 2.34 and 2.63 Å and 3 Sn at 2.69, 2.75 and 2.93 Å. Around a taken site of Se, Sn–Sn has closed from 4.23 to 3.69 Å. Of the host's atoms, these have drawn together: Se–Sn from 3.36 to 2.70 Å and Se–Sn from 3.36 to 2.94 Å. Of the host's atoms, these have drawn apart: Se–Sn from 2.81 to 3.43 Å. The sheet bends by 0.2 Å across the cell."}, {"method": "r²SCAN+rVV10, roughly, in the small cell", "above_the_lowest_eV": 0.1, "net_spin_μB": 2, "structure": "One Ti lies 0.20 Å beyond the sheet's outer plane of atoms, in a hollow, with 2 Se at 2.50 Å and 4 Sn at 2.72, 2.88, 3.01 and 3.27 Å. Of the host's atoms, these have drawn together: Se–Sn from 3.36 to 2.75 Å, Se–Sn from 3.36 to 2.83 Å, Se–Sn from 3.36 to 2.89 Å (×2), Se–Sn from 3.36 to 2.91 Å and Se–Sn from 3.36 to 2.95 Å, among others. Of the host's atoms, these have drawn apart: Se–Sn from 2.81 to 3.32 Å, Se–Sn from 2.81 to 3.71 Å, Se–Sn from 2.81 to 3.86 Å and Se–Sn from 2.81 to 3.87 Å. The sheet bends by 0.2 Å across the cell."}, {"method": "r²SCAN+rVV10, roughly, in the small cell", "above_the_lowest_eV": 0.12, "net_spin_μB": 2, "structure": "One Ti lies 0.41 Å beyond the sheet's outer plane of atoms, in a hollow, with 2 Se at 2.53 and 2.57 Å and 3 Sn at 2.72, 2.80 and 2.94 Å. Of the host's atoms, these have drawn together: Se–Sn from 3.36 to 2.65 Å, Se–Sn from 3.36 to 2.80 Å, Se–Sn from 3.36 to 2.82 Å, Se–Sn from 3.36 to 2.87 Å and Se–Sn from 3.36 to 2.90 Å. Of the host's atoms, these have drawn apart: Se–Sn from 2.81 to 3.26 Å, Se–Sn from 2.81 to 3.36 Å, Se–Sn from 2.81 to 3.66 Å and Se–Sn from 2.81 to 3.84 Å. The sheet bends by 0.3 Å across the cell."}], "the_same_neutral_atoms_as_another_defect": {"lower_by_eV": {"HSE06": 1.28}, "method": "HSE06", "net_spin_μB": 2, "structure": "One Sn lies 1.24 Å beyond the sheet's outer plane of atoms, with 2 Se at 2.69 and 2.72 Å and 1 Sn at 2.91 Å. One Ti lies 0.53 Å inwards and 0.56 Å sideways from a site of Sn, with 5 Se at 2.60, 2.71, 2.74 (×2) and 2.78 Å. Of the host's atoms, these have drawn together: Se–Sn from 3.37 to 2.76 Å, Se–Sn from 3.37 to 2.85 Å, Se–Sn from 3.37 to 2.90 Å and Sn–Sn from 4.20 to 2.95 Å. Of the host's atoms, these have drawn apart: Se–Sn from 2.82 to 3.28 Å and Se–Sn from 2.82 to 3.36 Å. The sheet bends by 0.6 Å across the cell."}, "run_times": ["r²SCAN+rVV10 single point in our DFT code (48 atoms): 23 s on 4 vCPUs (AMD EPYC).", "r²SCAN+rVV10 rough relaxations of the search, up to eight in turn, in our DFT code, 27 runs (49 atoms): 228 to 7,853 s each on 4 vCPUs (AMD EPYC, AMD EPYC 9755, Intel Xeon).", "relaxations with a learned potential, and not DFT (49 atoms): 45 s on one shared H100.", "relaxations with the learned potential PET-MAD, and not DFT (49 atoms): 90 s on 16 vCPUs (Intel Xeon).", "r²SCAN+rVV10 single point in our DFT code, 7 runs (100 to 101 atoms): 43 to 591 s each on 16 vCPUs (AMD EPYC, AMD EPYC 9755, Intel Xeon Platinum 8488C).", "r²SCAN+rVV10 relaxation in our DFT code, 17 runs (101 atoms): 110 to 1,820 s each on 16 vCPUs (AMD EPYC, Intel Xeon, Intel Xeon 6975P-C).", "HSE06 single point in our DFT code (100 atoms): 12 s on one H200.", "HSE06 relaxation in our DFT code, 27 runs (101 atoms): 20 to 89 s each on one H100.", "r²SCAN+rVV10 rough relaxations of the search, up to eight in turn, in our DFT code (49 atoms): 563 s on 16 vCPUs (Intel Xeon).", "r²SCAN+rVV10 search for a lower electronic state in our DFT code, 7 runs (101 atoms): 356 to 1,534 s each on 16 vCPUs (AMD EPYC, AMD EPYC 9755, Intel Xeon 6975P-C).", "HSE06 search for a lower electronic state in our DFT code, 7 runs (101 atoms): 39 to 109 s each on one H100.", "screened hybrid single point in our DFT code (100 atoms): 36 s on one H200.", "screened hybrid single point with a search for a lower electronic state in our DFT code, 5 runs (101 atoms): 131 to 261 s each on one H100.", "rev-vdW-DF2 single point in our DFT code (100 atoms): 33 s on 16 vCPUs (AMD EPYC).", "rev-vdW-DF2 relaxation with a search for a lower electronic state in our DFT code, 5 runs (101 atoms): 347 to 948 s each on 16 vCPUs (AMD EPYC 9755).", "r²SCAN+rVV10 spin–orbit single point in our DFT code (100 atoms): 15 s on one H200.", "r²SCAN+rVV10 spin–orbit single point with a search for a lower electronic state in our DFT code, 5 runs (101 atoms): 37 to 99 s each on one H100."]}